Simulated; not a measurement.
{"formula": "HfMn6Al6", "space_group": "Imm2", "property": "relaxed structure and formation energy", "method": {"name": "r²SCAN", "program": "dft", "known_error": "On magnetic metals in our tests, it missed measured formation enthalpies by 0.08 eV per atom and volumes by 2% on average. Its competing phases and elements may have used any of our builds. Put on one zero, their energies agreed within 0.13 meV per atom in nine of ten, but about one magnetic run in fifty ended in another state."}, "notes": ["A learned potential took the relaxation's first steps, and DFT finished it. No distortion of lower symmetry was looked for, except any that an order of spins or orbitals brings, so the crystal may be unstable against one.", "The values with spin–orbit coupling rest on a further run, with no atom moved and the spins started along c. All the others leave it out.", "The hull is built from a list of measured and predicted phases of these elements, in the same method. Most of those were relaxed by a learned potential and then loosely by DFT, which in a few left the potential's cell as it was.", "In our tests the cohesive energies of 22 transition metals missed by 0.4 eV per atom on average, and a compound carries its elements' errors in proportion.", "The states at the Fermi level are averaged over about 0.1 eV.", "A label such as Mn1 counts that element's sites, in the structure's order.", "The formation energy is relative to hcp Hf, antiferromagnetic δ-Mn (lower in r²SCAN than its usual form) and fcc Al.", "r²SCAN can give a metal moments that are too large, or that the real one lacks, and can choose the wrong order."], "values": {"formation_energy_eV_per_atom": -0.275, "energy_above_hull_meV_per_atom": 66, "cohesive_energy_eV_per_atom": 3.91, "band_gap_eV": 0.0, "states_at_fermi_level_per_eV_per_atom": 0.37, "unenhanced_sommerfeld_coefficient_mJ_per_K2_per_mol_of_atoms": 0.88, "density_g_per_cm3": 5.79, "volume_Å3_per_atom": 14.78, "magnetic_order": "antiferromagnetic", "kind_of_order_is_decided_in_this_method": true, "net_moment_μB_per_formula_unit": 0.0, "formation_energy_with_spin_orbit_eV_per_atom": -0.275, "band_gap_with_spin_orbit_eV": 0.0, "states_at_fermi_level_with_spin_orbit_per_eV_per_atom": 0.37, "dimensions_of_bonding": 3, "is_polar": true, "nearest_neighbours_Å": {"Mn–Mn": 2.48, "Mn–Al": 2.57, "Hf–Al": 2.93}, "neighbours": {"Hf": "8 Al at 2.93 to 3.08 Å and 12 Mn at 3.24 to 3.35 Å", "Mn1": "4 Mn (2 at 2.48 and 2 at 2.62 Å), 6 Al at 2.60 to 2.75 Å and 2 Hf at 3.24 and 3.25 Å [distorted icosahedron]", "Mn2": "4 Mn (1 at 2.48, 2 at 2.52 and 1 at 2.62 Å), 6 Al at 2.57 to 2.71 Å and 2 Hf at 3.32 and 3.35 Å [icosahedron]", "Al1": "6 Mn at 2.61 to 2.75 Å, 5 Al (1 at 2.74, 2 at 2.99 and 2 at 3.13 Å) and 1 Hf at 2.94 Å", "Al2": "6 Mn (4 at 2.57 and 2 at 2.60 Å), 5 Al at 2.86 to 3.22 Å and 2 Hf at 2.93 and 3.06 Å", "Al3": "6 Mn (2 at 2.63, 2 at 2.64 and 2 at 2.65 Å), 5 Al at 2.69 to 2.99 Å and 1 Hf at 3.08 Å"}, "lowest_mixture_of_other_formulas": [{"formula": "MnAl", "space_group": "P4/mmm", "share_of_atoms": 0.615, "formation_energy_eV_per_atom": -0.324, "structure_is_from": "the Materials Project"}, {"formula": "Hf2MnAl3", "space_group": "P6_3/mmc", "share_of_atoms": 0.231, "formation_energy_eV_per_atom": -0.489, "structure_is_from": "Alexandria"}, {"formula": "Mn3Al", "space_group": "I4/mmm", "share_of_atoms": 0.154, "formation_energy_eV_per_atom": -0.186, "structure_is_from": "our own calculations"}], "energy_above_that_mixture_meV_per_atom": 66}, "structure": {"cell": {"a": 8.613, "b": 8.839, "c": 5.048}, "sites": [["Hf", "2a", 0, 0, 0], ["Mn", "4c", 0.2363, 0, 0.4982], ["Mn", "8e", 0.2487, 0.254, 0.7652], ["Al", "4c", 0.3409, 0, 0.9826], ["Al", "4d", 0, 0.1824, 0.5144], ["Al", "4d", 0, 0.3479, 0.0287]], "relaxed_in": "r²SCAN", "before_relaxation": {"source": "a calculated one from the Alexandria database", "space_group": "Immm", "cell": {"a": 5.046, "b": 8.369, "c": 8.513}, "sites": [["Hf", "2a", 0, 0, 0], ["Mn", "4j", 0.5, 0, 0.2398], ["Mn", "8k", 0.25, 0.25, 0.25], ["Al", "4g", 0, 0.3432, 0], ["Al", "4h", 0, 0.3133, 0.5], ["Al", "4i", 0, 0, 0.3379]]}}, "notes_on_the_results": {"notes": ["The crystal's relaxation began in space group Immm with 13 atoms in the primitive cell, and didn't keep that symmetry.", "No other structure of this formula was found to lie lower."]}, "run_times": {"relaxation_and_ground_state": ["The learned potential PET-OMat, first guess at the structure, which DFT may not use (13 atoms): 12 s on 4 vCPUs (AMD EPYC).", "r²SCAN single point (13 atoms, 48 k-points, spin-polarised): 35 s on 4 vCPUs (AMD EPYC).", "r²SCAN single point (13 atoms, 256 k-points, spin-polarised, light settings): 17 s on 16 vCPUs (AMD EPYC).", "r²SCAN relaxation, 3 runs (spin-polarised): from 20 s (13 atoms, 256 k-points, 7 steps) to 46 s (26 atoms, 90 k-points, 7 steps) on 16 vCPUs (AMD EPYC), summing to 1.7 min.", "r²SCAN single point (13 atoms, 256 k-points, light settings): 13 s on 4 vCPUs (AMD EPYC).", "r²SCAN single point, 20 runs (spin-polarised): from 9 s (13 atoms, 256 k-points, light settings) to 56 s (26 atoms, 224 k-points) on 16 vCPUs (AMD EPYC), summing to 6.3 min.", "r²SCAN single point with band energies (26 atoms, 224 k-points, bands at 116 k-points, spin-polarised): 95 s on 16 vCPUs (AMD EPYC).", "r²SCAN single point with density of states (26 atoms, 54 k-points, 432-point k-mesh for the density of states, spin-polarised): 49 s on 16 vCPUs (AMD EPYC).", "r²SCAN+SOC single point with density of states (26 atoms, 54 k-points, 432-point k-mesh for the density of states): 2.0 min on 16 vCPUs (AMD EPYC).", "Together these used 3.5 vCPU-hours."]}}